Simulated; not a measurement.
{"formula": "Li4RuH6", "space_group": "R-3c", "property": "orbital make-up of the electronic states", "method": {"name": "r²SCAN, with Löwdin's projections of the states", "program": "our DFT code", "known_error": "In our tests on 61 crystals, our DFT code and VASP agreed within 0.05 eV on a centre and 1 point on a share nine times in ten, but another choice of orbitals often changes a share by 10 to 60% of itself, and typically moves a centre by 0.1 eV, or by 0.3 for an early metal's d and 0.7 for a metal's p."}, "notes": ["Our DFT code projects the states on free atoms' orbitals, made orthogonal by Löwdin's method, and our own script averages over energy, so counts and shares are approximate.", "A shell's centre is the mean energy of the middle 80% of its filled states, over all its element's atoms, and its marks are the means around their 10% and 90% points. Its count includes its share of the bonds, so a formally empty shell has one too.", "Energies are from the valence-band top, and states are counted down to −12 eV. A shell may have gaps between its marks, so its centre is a mean and needn't be a level. Weight in a distant band can pull a mark far out, and the centre too.", "The shares of the highest filled and the lowest empty state are means over any states that are degenerate with them. Those within 0.3 eV can differ, since a flatter band nearby can outweigh that state.", "The rest of the states lies in shells that aren't named, such as most elements' outer s, or in no orbital, as between the atoms. Most metals' empty p shells aren't projected on, so their neighbours' counts and shares take in part of that weight.", "The remaining notes are on the crystal's structure and ground state.", "The gap in r²SCAN is typically 20 to 30% too narrow, by our tests."], "values": {"filled_shells": {"Ru 4d": {"electrons_per_atom": 7.8, "centre_eV": -0.97, "lower_mark_eV": -4.2, "upper_mark_eV": -0.1}, "H 1s": {"electrons_per_atom": 1.3, "centre_eV": -3.09, "lower_mark_eV": -5.3, "upper_mark_eV": -1.5}}, "shares_within_0.3_eV_of_the_valence_band_top_percent": {"Ru 4d": 94, "H 1s": 2, "the rest": 4}, "shares_within_0.3_eV_of_the_conduction_band_bottom_percent": {"Ru 4d": 43, "H 1s": 25, "the rest": 33}, "shares_of_the_highest_filled_state_percent": {"Ru 4d": 97, "the rest": 3}, "shares_of_the_lowest_empty_state_percent": {"Ru 4d": 46, "H 1s": 22, "the rest": 32}}, "structure": {"cell": {"a": 8.108, "c": 9.894}, "sites": [["Li", "6a", 0, 0, 0.25], ["Li", "18e", 0.3851, 0, 0.25], ["Ru", "6b", 0, 0, 0], ["H", "36f", 0.0414, 0.1886, 0.3999]], "relaxed_in": "r²SCAN", "starting_structure": "a calculated one from the Materials Project"}, "ground_state": {"method": "r²SCAN", "program": "our DFT code", "energy_above_hull_meV_per_atom": 0, "magnetic_order": "none"}, "run_times": {"this_property": ["Our DFT code, r²SCAN single point with density of states (22 atoms, 5×5×5 k-mesh, 10×10×10 k-mesh for the density of states): 8 s on 16 vCPUs (AMD EPYC)."]}}